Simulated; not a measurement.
{"material": "ZnO with Cd on 33.3% of the cation sites, stress-free", "series": ["ZnO with 16 X on cation sites, in a cell of 48 formula units, stress-free: the element X changes", "ZnO with n Cd on cation sites, in a cell of 48 formula units, stress-free: the number n changes"], "method": "Plane-wave PAW DFT in our DFT code, with static nuclei, in a neutral periodic cell of 48 formula units, Zn32Cd16O48. Structures were searched with the learned potential PET-MAD, which also proposed the steps, and relaxed on r²SCAN+rVV10's forces at the k-point (¼, ¼, ¼). Values in r²SCAN, PBEsol and LDA are each relaxed again in that functional, on its own lattice, and HSE06's are single points on the r²SCAN+rVV10 structures. Energies, gaps and charges are taken on four k-points that include Γ, after a search for lower electronic states, which also tries spin in the main method, and in the others if the gap is narrow. A gap is between the last filled and the first empty level there, a defect's included. The smooth cutoff is centred at 570 eV, or 510 eV in HSE06. The cell's size and c/a are free, and it keeps its hexagonal or cubic shape. The cations are in one fixed quasi-random arrangement. Coordinations are Hoppe's effective ones, with their weighted bond lengths. The layered structure is the wurtzite's own cell, relaxed with each column's mean buckling held at zero, so it needn't be a minimum. Rock salt and zinc blende have a quasi-random arrangement of their own. Two cells' levels are lined up by the mean electrostatic potential at their O atoms. There is no vibrational, surface or interface energy.", "known_errors": ["The checks against measurements give mean differences, for r²SCAN+rVV10 unless another method is named. Our marks were set beforehand. A value's is in brackets, and changes between compositions or stresses have to be within 50% of their size, with 80% going the right way.", "The lattice constant a, against AlScN and GaScN films: 0.8% off on 13 values (mark 1%); the changes are 31% off; 9 of 9 go the right way. This met our marks.", "The ratio c/a, against AlScN, AlBN, GaScN and ZnMgO films: 0.9% off on 20 values (mark 1.5%); the changes are 33% off; 12 of 12 go the right way. This met our marks.", "The HSE06 gap, against AlScN, AlBN, AlYN and ZnMgO films: 12% off on 13 values (mark 10%); the changes are 39% off; 7 of 8 go the right way. This missed our marks.", "The dopant's share past which rock salt is lower than wurtzite, against where it first appears in films: 33% off on 4 values (mark 25%). This missed our marks. It's 49% against 35 to 40% in AlScN, 37% against 58% in ZnMgO, and 19% against 30% in AlCrN.", "Other dopants weren't checked, nor the effects of vacancies or strain.", "VASP's r²SCAN+rVV10 differs by 1% on 7 energies (of 339 meV per formula unit on average).", "In undoped crystals, on 33 energies (of 350 meV per formula unit on average), the differences from the RPA are 3% for r²SCAN+rVV10, 5% for r²SCAN, 9% for PBEsol, 6% for LDA and 4% for HSE06.", "A doped cell's stress-free phases are searched twice, the second time harder. So a lower form may remain.", "Another quasi-random arrangement of the dopants changed 36 energies between phases by 5% on average, and 27 meV per formula unit at most."], "energy_over_the_wurtzite_phase_meV_per_formula_unit": {"layered hexagonal (held flat)": {"r²SCAN+rVV10": 85.3, "r²SCAN": 96.8, "PBEsol": 99.6, "LDA": 100.5, "HSE06": 113.9, "methods_agree_on_the_sign": "yes"}, "rock salt": {"r²SCAN+rVV10": 85.9, "r²SCAN": 141.7, "PBEsol": 160.0, "LDA": 148.8, "HSE06": 212.5, "methods_agree_on_the_sign": "yes"}, "zinc blende": {"r²SCAN+rVV10": 16.5, "r²SCAN": 16.8, "PBEsol": 13.0, "LDA": 12.0, "HSE06": 20.6, "methods_agree_on_the_sign": "yes"}}, "lowest_of_these": {"r²SCAN+rVV10": "wurtzite", "r²SCAN": "wurtzite", "PBEsol": "wurtzite", "LDA": "wurtzite", "HSE06": "wurtzite"}, "changes": {"from": "ZnO, stress-free", "the layered hexagonal (held flat) phase's energy over the wurtzite phase's, in meV per formula unit": {"r²SCAN+rVV10": -22.3, "r²SCAN": -22.0, "PBEsol": -22.1, "LDA": -23.9, "HSE06": -17.3, "methods_agree_on_the_sign": "yes"}, "the rock salt phase's energy over the wurtzite phase's, in meV per formula unit": {"r²SCAN+rVV10": -65.8, "r²SCAN": -64.2, "PBEsol": -64.2, "LDA": -67.9, "HSE06": -50.9, "methods_agree_on_the_sign": "yes"}, "the zinc blende phase's energy over the wurtzite phase's, in meV per formula unit": {"r²SCAN+rVV10": -0.9, "r²SCAN": -1.2, "PBEsol": -1.0, "LDA": -1.2, "HSE06": -2.3, "methods_agree_on_the_sign": "too close to tell"}, "the wurtzite phase's gap, in eV": {"r²SCAN+rVV10": -0.57, "r²SCAN": -0.57, "PBEsol": -0.51, "LDA": -0.57, "HSE06": -0.72, "methods_agree_on_the_sign": "yes"}, "the wurtzite phase's last filled and first empty levels, in eV": {"HSE06": [-0.08, -0.79]}}, "phases": {"wurtzite": {"search": "PET-MAD relaxed 51 starts, of which 51 kept this phase, and r²SCAN+rVV10 refined 2.", "r²SCAN+rVV10": {"a_A": 3.349, "c_A": 5.346, "c_over_a": 1.596, "mean_u": 0.3827, "least_and_most_buckling_of_a_column_A": [0.45, 0.72], "volume_per_cation_site_A3": 25.97, "by_element": {"Zn": {"coordination": 4.0, "bond_A": 1.975, "bader_charge_e": 1.29}, "Cd": {"coordination": 4.0, "bond_A": 2.177, "bader_charge_e": 1.21}, "O": {"coordination": 3.8, "bond_A": 2.019, "bader_charge_e": -1.26}}}, "r²SCAN": {"a_A": 3.361, "c_A": 5.365}, "PBEsol": {"a_A": 3.35, "c_A": 5.369}, "LDA": {"a_A": 3.307, "c_A": 5.306}, "gap_eV": {"r²SCAN+rVV10": 0.64, "r²SCAN": 0.69, "PBEsol": 0.21, "LDA": 0.24, "HSE06": 1.85}}, "layered hexagonal (held flat)": {"r²SCAN+rVV10": {"a_A": 3.545, "c_A": 4.582, "c_over_a": 1.292, "mean_u": 0.5, "least_and_most_buckling_of_a_column_A": [0.0, 0.0], "volume_per_cation_site_A3": 24.94, "by_element": {"Zn": {"coordination": 4.2, "bond_A": 2.031, "bader_charge_e": 1.3}, "Cd": {"coordination": 4.8, "bond_A": 2.225, "bader_charge_e": 1.23}, "O": {"coordination": 4.2, "bond_A": 2.083, "bader_charge_e": -1.28}}}, "r²SCAN": {"a_A": 3.553, "c_A": 4.61}, "PBEsol": {"a_A": 3.544, "c_A": 4.611}, "LDA": {"a_A": 3.504, "c_A": 4.544}, "gap_eV": {"r²SCAN+rVV10": 0.78, "r²SCAN": 0.84, "PBEsol": 0.34, "LDA": 0.39, "HSE06": 1.92}, "last_filled_and_first_empty_levels'_shifts_from_the_wurtzite_phase_eV": {"HSE06": [-0.04, 0.03]}}, "rock salt": {"search": "PET-MAD relaxed 59 starts, of which 59 kept this phase, and r²SCAN+rVV10 refined 4.", "r²SCAN+rVV10": {"a_A": 4.417, "volume_per_cation_site_A3": 21.55, "by_element": {"Zn": {"coordination": 5.7, "bond_A": 2.142, "bader_charge_e": 1.32}, "Cd": {"coordination": 5.9, "bond_A": 2.29, "bader_charge_e": 1.26}, "O": {"coordination": 5.6, "bond_A": 2.181, "bader_charge_e": -1.3}}}, "r²SCAN": {"a_A": 4.435}, "PBEsol": {"a_A": 4.43}, "LDA": {"a_A": 4.375}, "gap_eV": {"r²SCAN+rVV10": 0.73, "r²SCAN": 0.74, "PBEsol": 0.14, "LDA": 0.26, "HSE06": 1.74}, "last_filled_and_first_empty_levels'_shifts_from_the_wurtzite_phase_eV": {"HSE06": [0.18, 0.07]}}, "zinc blende": {"search": "PET-MAD relaxed 51 starts, of which 51 kept this phase, and r²SCAN+rVV10 refined 2.", "r²SCAN+rVV10": {"a_A": 4.7, "volume_per_cation_site_A3": 25.95, "by_element": {"Zn": {"coordination": 4.0, "bond_A": 1.972, "bader_charge_e": 1.28}, "Cd": {"coordination": 4.0, "bond_A": 2.178, "bader_charge_e": 1.2}, "O": {"coordination": 3.8, "bond_A": 2.018, "bader_charge_e": -1.25}}}, "r²SCAN": {"a_A": 4.716}, "PBEsol": {"a_A": 4.707}, "LDA": {"a_A": 4.648}, "gap_eV": {"r²SCAN+rVV10": 0.54, "r²SCAN": 0.59, "PBEsol": 0.11, "LDA": 0.14, "HSE06": 1.74}, "last_filled_and_first_empty_levels'_shifts_from_the_wurtzite_phase_eV": {"HSE06": [0.01, -0.11]}}}, "r²SCAN+rVV10_structure_of_the_wurtzite_phase": {"cell_A": [[10.048, 0.0, 0.0], [0.0, 11.603, 0.0], [0.0, 0.0, 10.692]], "fractional_positions": {"Zn": "0.9973 0.0117 0.9992; 0.1633 0.2444 0.0004; 0.9968 0.1610 0.2500; 0.9925 0.0095 0.5025; 0.1546 0.2506 0.5014; 0.9939 0.1677 0.7520; 0.1586 0.4123 0.7519; 0.9955 0.6731 0.2623; 0.1585 0.9276 0.2517; 0.9912 0.4984 0.5120; 0.9926 0.6664 0.7402; 0.1569 0.9217 0.7495; 0.3310 0.1685 0.2577; 0.5064 0.4096 0.2524; 0.5096 0.2486 0.4905; 0.3334 0.4938 0.0018; 0.5038 0.7440 0.9924; 0.5072 0.9211 0.2574; 0.5128 0.7523 0.5054; 0.5075 0.9144 0.7428; 0.8319 0.2461 0.9956; 0.6724 0.1629 0.2585; 0.6746 0.9999 0.5015; 0.8334 0.2477 0.5046; 0.6742 0.1613 0.7418; 0.8325 0.4118 0.7469; 0.6638 0.4993 0.9940; 0.8393 0.9233 0.2597; 0.6746 0.5018 0.5043; 0.8318 0.7541 0.5038; 0.6753 0.6688 0.7464; 0.8384 0.9200 0.7421", "Cd": "0.1610 0.4096 0.2475; 0.9953 0.4915 0.9895; 0.1563 0.7558 0.0042; 0.1625 0.7553 0.4943; 0.3370 0.9929 0.0102; 0.5049 0.2521 0.0094; 0.3384 0.0038 0.4919; 0.3298 0.1644 0.7428; 0.5064 0.4136 0.7430; 0.3394 0.6697 0.2385; 0.3351 0.4944 0.4930; 0.3324 0.6718 0.7549; 0.6676 0.9978 0.0031; 0.8321 0.4102 0.2541; 0.8289 0.7562 0.9991; 0.6672 0.6673 0.2519", "O": "0.9964 0.0019 0.1854; 0.1638 0.2301 0.1864; 0.9940 0.1696 0.4359; 0.1456 0.4130 0.4507; 0.9986 0.0077 0.6867; 0.1478 0.2534 0.6860; 0.9982 0.1730 0.9377; 0.1798 0.4047 0.9395; 0.9962 0.5186 0.1920; 0.1531 0.7625 0.2113; 0.9824 0.6574 0.4465; 0.1482 0.9337 0.4341; 0.9964 0.4987 0.6988; 0.1498 0.7590 0.6994; 0.9947 0.6639 0.9215; 0.1517 0.9305 0.9332; 0.3358 0.0008 0.2182; 0.5036 0.2420 0.2147; 0.3297 0.1892 0.4432; 0.5226 0.4123 0.4379; 0.3332 0.9802 0.6963; 0.5157 0.2374 0.6744; 0.3250 0.1693 0.9462; 0.4983 0.4270 0.9444; 0.3470 0.4872 0.1891; 0.5075 0.7720 0.1744; 0.3520 0.6766 0.4452; 0.5203 0.9116 0.4409; 0.3170 0.4928 0.6963; 0.5162 0.7520 0.6888; 0.3379 0.6593 0.9631; 0.5020 0.9009 0.9259; 0.6722 0.0007 0.2072; 0.8328 0.2335 0.1819; 0.6739 0.1628 0.4434; 0.8327 0.4116 0.4577; 0.6707 0.9978 0.6876; 0.8341 0.2491 0.6893; 0.6760 0.1698 0.9251; 0.8136 0.4050 0.9328; 0.6560 0.4931 0.1783; 0.8449 0.7640 0.2023; 0.6722 0.6651 0.4554; 0.8370 0.9173 0.4457; 0.6843 0.5082 0.6878; 0.8338 0.7562 0.6896; 0.6584 0.6583 0.9317; 0.8488 0.9286 0.9246"}}, "run_times": ["one phase's search with PET-MAD, and its r²SCAN+rVV10 relaxations in our DFT code, 6 runs (96 atoms): 86 to 556 s each on 8 vCPUs (AMD EPYC, Intel Xeon).", "one route's r²SCAN+rVV10 relaxations and elastic bands in our DFT code, with starts and steps from PET-MAD (96 atoms): 699 s on 8 vCPUs (Intel Xeon).", "r²SCAN+rVV10 single points in our DFT code, with a search for lower electronic states and Bader charges (96 atoms): 1,312 s on 8 vCPUs (Intel Xeon).", "the phases, bands and saddle relaxed again in r²SCAN, in our DFT code, with steps from PET-MAD (96 atoms): 679 s on 8 vCPUs (Intel Xeon).", "r²SCAN single points in our DFT code, with a search for lower electronic states (96 atoms): 839 s on 8 vCPUs (Intel Xeon).", "the phases, bands and saddle relaxed again in PBEsol, in our DFT code, with steps from PET-MAD (96 atoms): 401 s on 8 vCPUs (AMD EPYC).", "PBEsol single points in our DFT code, with a search for lower electronic states (96 atoms): 820 s on 8 vCPUs (Intel Xeon).", "the phases, bands and saddle relaxed again in LDA, in our DFT code, with steps from PET-MAD (96 atoms): 510 s on 8 vCPUs (Intel Xeon).", "LDA single points in our DFT code, with a search for lower electronic states (96 atoms): 978 s on 8 vCPUs (Intel Xeon).", "HSE06 single points in our DFT code, with a search for lower electronic states (96 atoms): 5,134 s on 16 vCPUs (AMD EPYC)."]}